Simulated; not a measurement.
{"formula": "RbHg2TcBr8", "space_group": "P-1", "property": "band gap", "method": {"name": "HSE06, without phonons or spin–orbit coupling", "program": "dft", "known_error": "In our one test on a magnet of a 4d or 5d metal HSE06's gap was about 2 eV wider than the measured one, and in 44 magnetic insulators of 3d metals it missed by 0.7 eV on average."}, "notes": ["Whether the gap is direct is judged in the zone of the magnetic cell, which is twice as large as the crystal's primitive cell and folds its bands.", "Spin–orbit coupling, which is left out, may change this gap.", "The remaining notes are on the crystal's structure and ground state.", "r²SCAN+rVV10 can choose the wrong magnetic order, or give one to a crystal that really has none."], "caution": "The crystal's structure or ground state is in some doubt; see the notes after the results.", "structure": {"cell": {"a": 6.71, "b": 6.743, "c": 8.776, "alpha": 72.88, "beta": 82.39, "gamma": 81.12}, "sites": [["Rb", "1a", 0, 0, 0], ["Hg", "2i", 0.4969, 0.548, 0.2229], ["Tc", "1g", 0, 0.5, 0.5], ["Br", "2i", 0.0754, 0.5329, 0.7691], ["Br", "2i", 0.1855, 0.8092, 0.3561], ["Br", "2i", 0.329, 0.2719, 0.4833], ["Br", "2i", 0.5026, 0.7898, 0.9225]], "relaxed_in": "r²SCAN+rVV10", "starting_structure": "a calculated one from the Alexandria database"}, "values": {"band_gap_eV": 1.57, "gap_type": "indirect", "least_direct_gap_eV": 1.65, "band_gap_with_spin_orbit_eV": null}, "ground_state": {"method": "r²SCAN+rVV10", "program": "dft", "energy_above_hull_meV_per_atom": 62, "band_gap_eV": 0.69, "band_gap_with_spin_orbit_eV": 0.68, "magnetic_order": "antiferromagnetic", "kind_of_order_is_decided_in_this_method": false}, "notes_on_the_results": {"notes": ["HSE06 with spin–orbit coupling isn't set up here for magnets. The change that the coupling makes in r²SCAN+rVV10 would leave a gap of 1.56 eV, but what it does to this partly filled shell there needn't hold in HSE06.", "The remaining notes are on the crystal's structure and ground state.", "The crystal's relaxation moved far from the starting structure.", "Started from a learned potential's guess instead, DFT relaxes the crystal into another form, with space group P-1 and 29.65 Å³ per atom, which is 7 meV per atom lower, and which the energy above the hull doesn't count.", "The magnetic order is undecided, since the lowest states are too close to rank with confidence.", "The gap depends on the order: in r²SCAN+rVV10 and on the same k-points, another state, with a net moment of 2.0 μB per formula unit, has a gap that is 0.05 eV narrower."]}, "run_times": {"this_property": ["HSE06 single point with band energies (24 atoms, 12 k-points, bands at 10 k-points, spin-polarised): 2.2 min on 32 vCPUs (Intel Xeon)."]}}